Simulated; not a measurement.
{"formula": "Mg3Ti2VN6", "space_group": "P-1", "property": "effective masses", "method": {"name": "r²SCAN without spin–orbit coupling or phonons, as the bare bands' conductivity masses, averaged over each edge's carriers at 300 K", "program": "The DFT code and BoltzTraP2 26.3.1", "known_error": "We have no test on magnets, whose masses depend strongly on the functional."}, "notes": ["A carrier's mass is the harmonic mean over directions.", "The distance to the next band is the least at one k-point, among the states within 0.1 eV of the edge.", "The moments are held in their order, which a real crystal may have lost at 300 K. Another order, even of nearly the same energy, can halve or double a heavy mass.", "The remaining notes are on the crystal's structure and ground state.", "r²SCAN can choose the wrong magnetic order, or give one to a crystal that really has none."], "caution": "Some of these results are doubtful; see the notes after them.", "structure": {"cell": {"a": 5.99, "b": 6.065, "c": 6.766, "alpha": 104.03, "beta": 102.89, "gamma": 90.09}, "sites": [["Mg", "2i", 0.0769, 0.33, 0.3273], ["Mg", "2i", 0.2516, 0.0048, 0.0035], ["Mg", "2i", 0.4132, 0.6646, 0.6613], ["Ti", "2i", 0.0761, 0.8199, 0.3136], ["Ti", "2i", 0.4001, 0.1566, 0.6552], ["V", "2i", 0.274, 0.5135, 0.01], ["N", "2i", 0.0075, 0.7408, 0.0109], ["N", "2i", 0.1681, 0.4047, 0.6745], ["N", "2i", 0.1703, 0.9326, 0.6646], ["N", "2i", 0.3272, 0.5868, 0.3156], ["N", "2i", 0.3375, 0.0759, 0.3445], ["N", "2i", 0.4961, 0.734, 0.002]], "relaxed_in": "r²SCAN", "starting_structure": "a calculated one, made by putting other elements into a structure from the Materials Project or the Crystallography Open Database and relaxing it with the learned potential PET-OMat"}, "values": {"electron_mass_mₑ": 2.3, "electron_masses_by_direction_mₑ": {"at 17° from [1−1−1]": 1.2, "at 18° from [101]": 3.3, "at 24° from b": 6.0}, "electron_density_of_states_mass_mₑ": 3.8, "effective_density_of_conduction_states_at_300_K_per_cm3": 1.9e+20, "distance_to_the_next_conduction_band_of_its_spin_eV": 0.06, "hole_mass_mₑ": 1.8, "hole_masses_by_direction_mₑ": {"at 11° from [1−1−1]": 0.69, "at 3° from [1−11]": 5.2, "at 18° from [110]": 23}, "hole_density_of_states_mass_mₑ": 5.6, "effective_density_of_valence_states_at_300_K_per_cm3": 3.4e+20, "distance_to_the_next_valence_band_of_its_spin_eV": 0.25}, "ground_state": {"method": "r²SCAN", "program": "dft", "energy_above_hull_meV_per_atom": 20, "magnetic_order": "antiferromagnetic"}, "notes_on_the_results": {"notes": ["The gap of these bands, 0.18 eV, is well under HSE06's, 1.39, but HSE06 can overstate the gaps of such compounds, so either may be the nearer.", "The real crystal may be a metal, without these band edges.", "The magnetic cell is twice as large as the crystal's primitive cell. That folds the bands, so the next band can be the same one, brought from another wavevector.", "The remaining notes are on the crystal's structure and ground state.", "The crystal's relaxation began in space group C2/m with 12 atoms in the primitive cell, and didn't keep that symmetry.", "Calculated moments can open a gap as narrow as this crystal's in one that is really a metal, as r²SCAN's do in TaSe₂, though a real gap may also be wider."]}, "run_times": {"this_property": ["r²SCAN single point with band energies, 6 runs (48 atoms, 240 k-points, spin-polarised): from 2.0 min (bands at 2 k-points) to 6.0 min (bands at 320 k-points) on 16 vCPUs (AMD EPYC), summing to 24 min.", "BoltzTraP2, band interpolation and Boltzmann transport (48 atoms, 14 bands, 564 irreducible k-points): 7 s on 4 vCPUs (AMD EPYC).", "Together these used 6.5 vCPU-hours."]}}